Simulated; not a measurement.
{"formula": "Fe6CoAl", "space_group": "P4/mmm", "property": "optical response and colour of a metal", "method": {"name": "r²SCAN", "program": "dft", "known_error": "In our tests on 21 metals, its reflectance near 633 nm missed the measured one by 4 percentage points in the median, but by 19 to 28 in copper, TiN and AuAl₂, and in an earlier test by 38 in VN."}, "notes": ["The spectrum is that of independent particles, without local fields or spin–orbit coupling. The free electrons' damping isn't calculated, but taken as 0.1 eV. The transitions between bands are smeared by 0.1 eV, and their lifetimes, which would smooth peaks and dips, are left out.", "A reflectance is a flat surface's at normal incidence, and the colour is that of its mirror reflection in daylight. They and ε are means over polarisations. The film is free-standing and has that mean ε, and the sunlight is AM1.5G. The sphere is far smaller than the wavelength, and a value for a range is a mean over photon energy. The dip is the lowest clear local minimum from 390 to 750 nm, and its place is only rough.", "These are the figures of the magnetic order that is given, and can change much with that order. The plasma energy and colour can be far off if the moments are false.", "The lowest plasmon is taken as the first energy at which ε₁ rises through zero with an ε₂ under 2, or under 5 if that zero is sharp. The strongest peak of energy loss can lie far higher. Over 8 eV ε₁ often grazes zero, so the plasmon can be many eV wide, and another zero could have counted. Its energy hasn't been tested against measurement.", "The remaining notes are on the crystal's structure and ground state.", "r²SCAN puts the magnetic metals Cr, Fe and Co too low in energy beside many of their compounds, so one that has been made can seem unstable, most of all where that element is among its competing phases.", "r²SCAN can give a metal moments that are too large, or that the real one lacks, and can choose the wrong order."], "values": {"unscreened_plasma_energy_of_free_electrons_eV": 5.51, "least_unscreened_plasma_energy_over_polarisations_eV": 5.38, "polarisation_of_plasmon_and_onset": "none, as they are those of the mean ε", "lowest_plasmon_eV": 16.74, "interband_onset_eV": null, "reflectance_percent": {"450 nm": 53, "550 nm": 54, "633 nm": 56, "650 nm": 56}, "permittivity_at_633_nm": {"ε1": -3.2, "ε2": 18}, "dip_in_reflectance": {"wavelength_nm": 410, "reflectance_percent": 51}, "interband_ε2": {"0.5 eV": 66, "0.75 eV": 40, "1 eV": 37, "1.25 eV": 28, "1.5 eV": 26, "2 eV": 18, "3 eV": 14, "5 eV": 5.6}, "plasmonic_quality_−ε1/ε2_at_633_nm": 0.17, "colour_CIELAB": {"L*": 79, "a*": -1, "b*": 2, "C*": 2}, "sunlight_absorbed_by_an_opaque_piece_percent": 37, "daylight_through_a_10_nm_film_percent": 24, "width_of_hyperbolic_range_eV": 0.0, "absorption_of_a_small_sphere_in_water_um2_per_um3": {"400 to 700 nm": 16, "700 to 1350 nm": 5.0}, "mean_interband_ε2_from_800_to_2500_nm": 36}, "structure": {"cell": {"a": 4.067, "c": 5.734}, "sites": [["Fe", "1a", 0, 0, 0], ["Fe", "1d", 0.5, 0.5, 0.5], ["Fe", "4i", 0, 0.5, 0.2605], ["Co", "1b", 0, 0, 0.5], ["Al", "1c", 0.5, 0.5, 0]], "relaxed_in": "r²SCAN", "starting_structure": "a calculated one from the Open Quantum Materials Database"}, "ground_state": {"method": "r²SCAN", "program": "dft", "energy_above_hull_meV_per_atom": 23, "magnetic_order": "ferromagnetic"}, "notes_on_the_results": {"notes": ["The free electrons' plasma energy is 5.51 eV (5.4 across c and 5.8 along c). The mean ε₁ first rises through zero at 6.36 eV, but with an ε₂ of 3.8 that is too damped to count as a plasmon. With such a loss a zero counts only if its width is under a fifth of its energy, and this one's width is 2.60 eV. The lowest zero that is sharp, or has little loss, is the plasmon at 16.74 eV.", "Up to 8 eV, the mean ε₂ of the transitions between bands has a local peak of 5.7 at 7.4 eV. It is already over 1 at 0.3 eV, the lowest energy that is looked at, so no onset is given. A clear window, in which it stays under 1 just above the plasmon, is looked for only where the plasmon lies under 5 eV.", "At 633 nm, depending on the polarisation, it reflects 58% across c and 52% along c, a contrast of 6 points.", "The absorption of a small sphere of it in water has no strong, clear peak between 0.5 and 5 eV, but rises to 95 μm² per μm³ by 5 eV. The sphere's plasmon needs ε₁ near −3.5 and a small ε₂.", "From 7.30 eV to 7.43 eV, ε₁ is negative for one polarisation and positive for another, and that is the widest of several such stretches. But to count as hyperbolic it has to be larger in size than ε₂ in both, and no such range is 0.05 eV wide. Within that stretch it comes nearest at 7.35 eV, where ε is 0.51 + 5.4i across c and −0.69 + 6.1i along c."]}, "run_times": {"this_property": ["r²SCAN single point with independent-particle optics (8 atoms, 864 k-points, 67 empty bands, spin-polarised): 29 min on 4 vCPUs (AMD EPYC)."]}}